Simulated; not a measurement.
{"formula": "BaZn2O3", "space_group": "Immm", "property": "point defect", "of": {"defect": "interstitial O"}, "method": {"name": "r²SCAN supercell at one k-point, searched from several starting structures in PBEsol, corrected for its size, and set against HSE06's band edges", "program": "VASP 6.6.1, with our DFT code for the band edges and the permittivity, and pydefect 0.10.1 for the correction", "known_error": "This sort of defect wasn't checked systematically, but donors' levels deeper than 0.1 eV were 0.4 eV from measured ones on average, and anion vacancies' 0.6 eV; formation energies were 0.5 eV off for Schottky and Frenkel pairs, nearly all in halides, and a like calculation of neutral oxygen vacancies was 0.8 eV off."}, "notes": ["Charges from +2 to −2 were calculated, in a supercell of 54 atoms whose images lie 9.9 Å apart. There, at one mean-value k-point, away from Γ, VASP relaxed 16 defect structures with PBEsol, and then, with r²SCAN, the best at each charge that the defect held. A relaxation stops, often at its first step in the second functional, once it is predicted to gain under 4 meV more in the first or 8 meV in the second, and that gain is counted. One that runs out of steps may have up to 50 meV left. The size correction (after Kumagai and Oba) uses a static permittivity of 16 to 39 by axis.", "The remaining notes are on the crystal's structure and ground state.", "The gap of an oxide of Zn, Cd, In or tetravalent Sn in r²SCAN is often half the real one."], "values": {"host_band_gap_eV": 3.15, "stable_charges": null, "transition_levels": [{"charges": "0/-2", "above_valence_band_eV": 1.79, "below_conduction_band_eV": 1.36}], "formation_energy_with_fermi_level_at_valence_band_top_eV": {"0": 2.39, "-1": 4.23, "-2": 5.98}, "formation_energy_with_fermi_level_in_mid_gap_eV": 2.39, "growth_for_these_energies": {"favours_the_defect": "most", "chemical_potentials_from_elements_at_0_K_eV": {"O": -1.1}, "in_equilibrium_with": ["the phases into which the crystal would decompose, in its place", "O₂ gas at 1000 K and 1 bar"]}, "opposite_growth": {"chemical_potentials_from_elements_at_0_K_eV": {"O": -3.24}, "in_equilibrium_with": ["the phases into which the crystal would decompose, in its place", "solid ZnO from the Materials Project", "solid BaZnO₂ from the Materials Project", "solid BaZn₁₃ from the Materials Project"], "adds_to_formation_energy_eV": 2.14}, "capture_of_a_carrier": {"charge_before": -2, "captures": "hole", "zero_phonon_line_eV": 1.75, "relaxation_energy_eV": null, "mean_phonon_energy_meV": null, "huang_rhys_factor": null, "classical_barrier_to_nonradiative_capture_eV": null, "emission_peak_if_radiative_eV": null, "emission_width_at_300_K_eV": null}}, "structure": {"cell": {"a": 3.531, "b": 4.31, "c": 10.47}, "sites": [["Ba", "2a", 0, 0, 0], ["Zn", "4i", 0, 0, 0.3111], ["O", "2c", 0.5, 0.5, 0], ["O", "4j", 0.5, 0, 0.2146]], "relaxed_in": "r²SCAN", "starting_structure": "a calculated one from the Alexandria database"}, "ground_state": {"method": "r²SCAN", "program": "our DFT code", "energy_above_hull_meV_per_atom": 23, "magnetic_order": "none"}, "notes_on_the_results": {"notes": ["Aligned by the mean electrostatic potential, HSE06's valence-band top lies 0.84 eV below r²SCAN's, and its conduction-band bottom 0.24 eV above r²SCAN's, whose gap is 2.07 eV with the supercell's settings. Unless it is said below, a deep level stays put while those edges move, so its depth changes by that edge's shift.", "The level (0/−2) takes more than one electron at once, but there the charge −1 lies 0.05 eV higher, so near that a negative U isn't shown. It isn't clear whether one of its orbitals shifts with a band edge from r²SCAN to HSE06, which leaves its donor level (between 2.68 and 3.15 eV below the conduction-band bottom) unsettled.", "At a charge of −2, it has 2 Zn at 1.91 Å and 2 Ba at 2.42 Å. At a charge of 0, it has 1 O at 1.50 Å, and one O atom has moved 0.8 Å away from it.", "At a charge of +2 it or the atoms near it can rearrange, but the best such structure that was found seems to miss being stable by 0.78 eV (which isn't settled) where it comes nearest: it has 1 O at 1.47 Å.", "These energies put the crystal 23 meV per atom above its competing phases of other formulas, which is within the functional's error, so it is taken as level with them, which narrows the chemical potentials' range or fixes them. From its element at 0 K, whatever else that would form, it costs 1.10 eV less.", "At a charge of −2 the defect can capture a hole from the valence-band top, which frees 1.75 eV. The energy that the atoms then give to phonons is uncertain, since before they move the captured carrier may lie partly in a band, so it isn't given, and nor is what follows from it. Any error in HSE06's gap passes into these energies. This capture is at the level (−1/−2), 1.75 eV above the valence-band top and 1.40 eV below the conduction-band bottom. That isn't among the levels above, since the state at a charge of −1 seems to miss being stable by 0.05 eV (which isn't settled) where it comes nearest. In that state, with one unpaired electron and 86% of the atoms' spin on three O, it has 2 Zn at 2.01 Å, 2 O at 2.35 Å and 2 Ba at 2.46 Å.", "This method gives each carrier all of its band edge's move from r²SCAN to HSE06, or none of it, though a carrier may really take a part. Carriers that several atoms near the defect share are given none, which may leave the calculated state too low at a charge of −1. Carriers in a wide orbital are given all of it, which raises the calculated state by 1.7 eV at a charge of +2 and 0.8 eV at +1, and may be too much. So the energy at a charge of +2 or +1 turns on that, and isn't settled. That leaves the list of stable charges unsettled.", "These numbers aren't settled, and are only for information. The charges that came out stable are 0 and −2. With the Fermi level at the valence-band top, the formation energy came out at 3.16 eV at a charge of +2 and 2.75 eV at +1.", "O₂ is taken as no richer than at 1000 K and 1 bar, and all else is at 0 K. With the Fermi level less than 0.16 eV below the conduction-band bottom its energy is below zero, so it would form until it had pushed the Fermi level back.", "Each charge's spin was chosen at a k-point that splits degenerate levels, and in PBEsol unless another came close there, so a higher one may be the true one. Only its likeliest places were calculated, so a lower one may have been missed. Only the nearest neighbours are listed, so longer bonds may be left out. HSE06 often makes so wide a gap too narrow, by a few tenths of an eV or, in the widest, by over 2 eV, so levels may lie further from one edge or both than is given, and one just inside the true gap may be missed. The edges' error also passes into the formation energies of charged states, and of those with a shallow or localised carrier."]}, "run_times": {"this_property": ["Our DFT code, r²SCAN single point (6 atoms, 128 k-points): 3 s on 4 vCPUs (AMD EPYC 9R14).", "Our DFT code, HSE06 single point (6 atoms, 128 k-points): 16 s on 16 vCPUs (AMD EPYC).", "Our DFT code, r²SCAN single point with band energies (6 atoms, 243 k-points, bands at 4 k-points): 7 s on 4 vCPUs (Intel Xeon).", "Our DFT code, r²SCAN DFPT Γ-point phonons, permittivity and Born charges with their ground state (6 atoms, 200 k-points, further k-points of its own for the field's response): 15 s on 16 vCPUs (AMD EPYC).", "pydefect, finite-size charge corrections, 24 runs: 2 to 3 s each on 4 vCPUs, summing to 56 s.", "Its runs, timed or not, include those on the perfect crystal, and any on an element, but not those behind its hull of competing phases."]}}